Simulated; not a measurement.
{"material": "amorphous La₀.₆Al₀.₄O₁.₅ on SiGe", "family": "amorphous insulators on silicon, germanium and other cubic channels", "design": {"channel": "SiGe", "host": "La", "guest": "Al", "share": 0.4, "nitrogen": 0}, "what": "one periodic stack of amorphous La₀.₆Al₀.₄O₁.₅ and SiGe(001), with two interfaces", "formula": "Al19La29Ge44O88Si44", "method": "A stack is periodic, with two abrupt interfaces on SiGe(001), and has no native oxide, interlayer, hydrogen or fixed charge. The insulator has just enough extra anions to take the electrons of the faces' cut bonds. The channel is an unstrained, ordered cell of eight atoms, and not a random alloy. The insulator was melted and quenched between the faces by the learned potential PET-MAD, with every mass set to 25 u, under restraints that keep the channel whole, its back bonds free of anions, the anions apart and the film unpolarised. Then r²SCAN relaxed it for up to about eight steps at one k-point, with the channel's inner planes held, and lined up the two sides by the potentials at their atoms. The insulator's edges are medians over 6 cells of the glass alone, which PET-MAD quenched and r²SCAN relaxed. They are from PBE0 with 1/ε∞ of exact exchange, in one snapshot of PET-MAD's zero-point and 300 K vibrations. The channel's edges are HSE06's at r²SCAN's lattice, with the valence edge raised as spin–orbit coupling raises r²SCAN's. The code is our DFT code, but for the channel's lattice and spin–orbit shift and the glass's ε∞, which are VASP's.", "check_against_measurements": {"summary": "This method failed its check, against internal photoemission from one group on 12 channels and photoemission from seven groups on silicon. Between channels, a change in the insulator's conduction edge over the channel's valence edge was 0.68 eV off (root mean square), where 0.5 was allowed and predicting no change gives 0.70. A change of insulator was 0.69 eV off for electrons, against 0.64, and 0.87 for holes, against 0.92. Without silica, both were about twice as far off as predicting no change. Against internal photoemission, the conduction edges of insulators other than silica lay 0.5 eV too low on silicon, on average, and 0.5 eV too high on germanium. Barriers for holes were 0.7 eV too high on average, and Al₂O₃'s and HfO₂'s on silicon 0.9 to 2.3 eV too high. Nine of the alloy channels weren't compared, SiGe among them. The channel's gap, which the barrier for electrons subtracts, is unchecked, as are the density, the permittivity and the bonds.", "properties": {}}, "caveats": ["The potential feels no long-range field, and it sets where the ions near the interface end up, and so the interface's dipole. Melting eight pairs again in r²SCAN moved their mean barriers by up to 0.7 eV, and the standard errors leave that out.", "A stack has a gap if r²SCAN gives it over 0.3 eV at its one k-point. The others are averaged in, and the mean is unsound if they are the majority.", "By our own rule, a cell is partly crystallised if its cations' strongest Bragg peak is over half a perfect crystal's. Glassy ones have 0.15 to 0.4 of it, and some lie between.", "The hybrid's gaps of these glasses can miss those of real films by about 2 eV either way. Silica's is 9.9 eV against a measured 8.9 (Afanas'ev and Stesmans, 2000)."], "this_stack": {"electron_barrier_ev": 1.743, "hole_barrier_ev": 3.344, "r2scan_gap_at_one_k_point_ev": 1.112}, "mean_of_all_stacks": {"electron_barrier_ev": 2.449, "hole_barrier_ev": 2.639, "percent_with_a_gap": 60.0}, "partly_crystallised": false, "strongest_bragg_peak_of_the_cations": 0.16, "mean_atom_of_the_channel_faces": {"bonds_to_insulator_anions": 2.125, "bonds_to_insulator_cations": 0.0, "bonds_along_the_face": 0.0, "share_with_under_four_bonds": 0.0}, "largest_force_left_ev_angstrom": 0.27, "quench_ps": 14.1, "structure_from_learned_potential": {"lattice_angstrom": [[11.106, 0.0, 0.0], [0.0, 11.106, 0.0], [0.0, 0.0, 32.596]], "sites_fractional": [["Si", 0.9923, 0.995, 0.4205], ["Ge", 0.2739, 0.2686, 0.4259], ["Si", 0.0369, 0.5267, 0.4268], ["Ge", 0.2379, 0.7481, 0.4165], ["Si", 0.5423, 0.0242, 0.4359], ["Ge", 0.7439, 0.2471, 0.4233], ["Si", 0.4925, 0.4744, 0.4304], ["Ge", 0.782, 0.7711, 0.4256], ["Si", 0.1285, 0.3796, 0.3844], ["Ge", 0.3917, 0.1175, 0.388], ["Si", 0.1203, 0.883, 0.3774], ["Ge", 0.3901, 0.6203, 0.3858], ["Si", 0.6197, 0.3766, 0.3825], ["Ge", 0.8795, 0.1295, 0.3807], ["Si", 0.6268, 0.8808, 0.3881], ["Ge", 0.8853, 0.6202, 0.3841], ["Si", 0.007, 0.2546, 0.3412], ["Ge", 0.2545, 0.0076, 0.341], ["Si", 0.0016, 0.7489, 0.3393], ["Ge", 0.2534, 0.5043, 0.3413], ["Si", 0.5024, 0.2478, 0.3414], ["Ge", 0.7466, 0.0016, 0.3411], ["Si", 0.5075, 0.7525, 0.3435], ["Ge", 0.7477, 0.502, 0.3417], ["Si", 0.1223, 0.125, 0.2981], ["Ge", 0.3778, 0.375, 0.2981], ["Si", 0.1223, 0.625, 0.2981], ["Ge", 0.3778, 0.875, 0.2981], ["Si", 0.6223, 0.125, 0.2981], ["Ge", 0.8778, 0.375, 0.2981], ["Si", 0.6223, 0.625, 0.2981], ["Ge", 0.8778, 0.875, 0.2981], ["Si", 0.0027, 0.0, 0.2555], ["Ge", 0.2472, 0.25, 0.2555], ["Si", 0.0027, 0.5, 0.2555], ["Ge", 0.2472, 0.75, 0.2555], ["Si", 0.5027, 0.0, 0.2555], ["Ge", 0.7472, 0.25, 0.2555], ["Si", 0.5027, 0.5, 0.2555], ["Ge", 0.7472, 0.75, 0.2555], ["Si", 0.1223, 0.375, 0.2129], ["Ge", 0.3778, 0.125, 0.2129], ["Si", 0.1223, 0.875, 0.2129], ["Ge", 0.3778, 0.625, 0.2129], ["Si", 0.6223, 0.375, 0.2129], ["Ge", 0.8778, 0.125, 0.2129], ["Si", 0.6223, 0.875, 0.2129], ["Ge", 0.8778, 0.625, 0.2129], ["Si", 0.0027, 0.25, 0.1704], ["Ge", 0.2472, 0.0, 0.1704], ["Si", 0.0027, 0.75, 0.1704], ["Ge", 0.2472, 0.5, 0.1704], ["Si", 0.5027, 0.25, 0.1704], ["Ge", 0.7472, 0.0, 0.1704], ["Si", 0.5027, 0.75, 0.1704], ["Ge", 0.7472, 0.5, 0.1704], ["Si", 0.1223, 0.125, 0.1278], ["Ge", 0.3778, 0.375, 0.1278], ["Si", 0.1223, 0.625, 0.1278], ["Ge", 0.3778, 0.875, 0.1278], ["Si", 0.6223, 0.125, 0.1278], ["Ge", 0.8778, 0.375, 0.1278], ["Si", 0.6223, 0.625, 0.1278], ["Ge", 0.8778, 0.875, 0.1278], ["Si", 0.0069, 0.9955, 0.086], ["Ge", 0.2489, 0.2485, 0.0837], ["Si", 0.0033, 0.4989, 0.0841], ["Ge", 0.2547, 0.7431, 0.0842], ["Si", 0.5077, 0.994, 0.0846], ["Ge", 0.7441, 0.2535, 0.0869], ["Si", 0.4954, 0.5049, 0.0852], ["Ge", 0.7452, 0.7537, 0.0824], ["Si", 0.124, 0.3749, 0.0409], ["Ge", 0.3815, 0.1156, 0.0423], ["Si", 0.1287, 0.8709, 0.0429], ["Ge", 0.4017, 0.6433, 0.0376], ["Si", 0.6102, 0.3729, 0.0452], ["Ge", 0.8728, 0.1198, 0.0494], ["Si", 0.6093, 0.8661, 0.0371], ["Ge", 0.8798, 0.6244, 0.0408], ["Si", 0.99, 0.2398, 0.0078], ["Ge", 0.2834, 0.962, 0.9979], ["Si", 0.029, 0.7328, 0.0005], ["Ge", 0.2413, 0.5286, 1.0], ["Si", 0.5181, 0.2282, 0.0019], ["Ge", 0.7297, 0.0233, 0.0029], ["Si", 0.5234, 0.7579, 0.9726], ["Ge", 0.7138, 0.5177, 0.003], ["La", 0.0445, 0.3173, 0.7752], ["La", 0.0276, 0.2442, 0.503], ["O", 0.4462, 0.6694, 0.9379], ["O", 0.8248, 0.3604, 0.5479], ["O", 0.3939, 0.3895, 0.6444], ["O", 0.065, 0.1496, 0.9776], ["La", 0.5943, 0.68, 0.739], ["Al", 0.6211, 0.8679, 0.8103], ["O", 0.2456, 0.5936, 0.6472], ["Al", 0.894, 0.3918, 0.9376], ["Al", 0.8309, 0.7524, 0.8371], ["O", 0.9527, 0.5379, 0.9333], ["La", 0.566, 0.3599, 0.7001], ["Al", 0.0833, 0.5427, 0.5203], ["O", 0.1264, 0.6395, 0.4332], ["O", 0.4857, 0.5596, 0.6958], ["O", 0.8669, 0.1931, 0.7748], ["O", 0.8916, 0.8931, 0.4351], ["O", 0.418, 0.3518, 0.5633], ["La", 0.0732, 0.5204, 0.8793], ["O", 0.5186, 0.9066, 0.8492], ["O", 0.6302, 0.3615, 0.6284], ["La", 0.8267, 0.1391, 0.6804], ["La", 0.9109, 0.9113, 0.5118], ["Al", 0.1696, 0.734, 0.651], ["O", 0.0309, 0.3322, 0.6338], ["O", 0.234, 0.9698, 0.858], ["O", 0.8164, 0.3219, 0.463], ["Al", 0.3456, 0.5801, 0.9117], ["O", 0.6282, 0.1421, 0.4453], ["La", 0.3714, 0.8736, 0.9028], ["La", 0.3419, 0.9093, 0.7923], ["O", 0.2395, 0.0122, 0.9468], ["La", 0.6487, 0.748, 0.5996], ["La", 0.0609, 0.6844, 0.7625], ["O", 0.9594, 0.6088, 0.5452], ["O", 0.5533, 0.8943, 0.7621], ["O", 0.6382, 0.654, 0.9824], ["O", 0.6468, 0.5999, 0.5497], ["Al", 0.2279, 0.1237, 0.8474], ["O", 0.7408, 0.9748, 0.8151], ["La", 0.8257, 0.4293, 0.6179], ["O", 0.2619, 0.6905, 0.8813], ["O", 0.6313, 0.1736, 0.5582], ["O", 0.873, 0.6142, 0.8595], ["O", 0.3941, 0.3717, 0.4457], ["Al", 0.009, 0.1875, 0.6115], ["Al", 0.9641, 0.2439, 0.8714], ["O", 0.9659, 0.3775, 0.8381], ["O", 0.8081, 0.0021, 0.9556], ["La", 0.1905, 0.971, 0.5872], ["O", 0.8916, 0.3212, 0.9847], ["Al", 0.2996, 0.6177, 0.8319], ["O", 0.9388, 0.4904, 0.761], ["La", 0.8014, 0.6872, 0.9316], ["O", 0.9126, 0.0889, 0.8777], ["Al", 0.2362, 0.7785, 0.5109], ["O", 0.3541, 0.0347, 0.7276], ["O", 0.0675, 0.7619, 0.611], ["La", 0.2022, 0.3924, 0.6052], ["O", 0.3555, 0.0473, 0.5452], ["O", 0.8075, 0.6486, 0.7181], ["O", 0.7783, 0.7319, 0.4777], ["O", 0.4834, 0.1487, 0.6242], ["O", 0.8226, 0.3123, 0.8955], ["La", 0.527, 0.9824, 0.6873], ["O", 0.6362, 0.7996, 0.6796], ["O", 0.5958, 0.8423, 0.9375], ["O", 0.6258, 0.1433, 0.9807], ["O", 0.501, 0.9842, 0.4818], ["Al", 0.9393, 0.7097, 0.586], ["O", 0.9707, 0.7953, 0.9599], ["O", 0.4692, 0.6224, 0.6076], ["O", 0.641, 0.1433, 0.7146], ["Al", 0.8154, 0.492, 0.7279], ["O", 0.0354, 0.0563, 0.4624], ["La", 0.7732, 0.4642, 0.8256], ["O", 0.5978, 0.434, 0.8591], ["O", 0.3225, 0.1375, 0.8042], ["O", 0.1742, 0.2003, 0.7355], ["Al", 0.4013, 0.5545, 0.6502], ["O", 0.8224, 0.8398, 0.8821], ["La", 0.6692, 0.1461, 0.7849], ["La", 0.4438, 0.5737, 0.5391], ["Al", 0.5997, 0.0677, 0.5975], ["Al", 0.3229, 0.1749, 0.7512], ["O", 0.8498, 0.1975, 0.6076], ["Al", 0.4548, 0.9298, 0.5316], ["La", 0.9634, 0.002, 0.7981], ["O", 0.237, 0.2256, 0.4767], ["O", 0.2785, 0.8188, 0.4616], ["La", 0.4339, 0.3225, 0.8312], ["O", 0.8426, 0.8282, 0.572], ["O", 0.5556, 0.5213, 0.472], ["O", 0.8016, 0.3775, 0.691], ["O", 0.0081, 0.4857, 0.4741], ["O", 0.3793, 0.7933, 0.5363], ["O", 0.3781, 0.7015, 0.7964], ["O", 0.3939, 0.8573, 0.9766], ["La", 0.6972, 0.001, 0.892], ["O", 0.1225, 0.4067, 0.5427], ["O", 0.0393, 0.064, 0.6435], ["La", 0.7739, 0.5199, 0.5007], ["O", 0.8409, 0.6448, 0.6241], ["O", 0.4512, 0.2893, 0.9625], ["O", 0.357, 0.4977, 0.8643], ["O", 0.2629, 0.4831, 0.9445], ["O", 0.8749, 0.1108, 0.5275], ["O", 0.0743, 0.7526, 0.6952], ["La", 0.2361, 0.2541, 0.9461], ["La", 0.0068, 0.9904, 0.9324], ["O", 0.1429, 0.8965, 0.7682], ["O", 0.0839, 0.1768, 0.8339], ["La", 0.4287, 0.2079, 0.512], ["O", 0.2174, 0.6233, 0.5192], ["O", 0.1114, 0.171, 0.5712], ["O", 0.596, 0.187, 0.853], ["O", 0.1654, 0.5599, 0.8107], ["O", 0.6924, 0.7258, 0.8112], ["O", 0.9404, 0.7965, 0.803], ["O", 0.6908, 0.0179, 0.6396], ["O", 0.5656, 0.9313, 0.5706], ["O", 0.1177, 0.868, 0.5305], ["O", 0.7383, 0.4655, 0.9505], ["La", 0.6226, 0.3176, 0.9143], ["Al", 0.4928, 0.3052, 0.6099], ["O", 0.0483, 0.318, 0.9125], ["La", 0.1422, 0.9875, 0.7019], ["O", 0.6784, 0.4679, 0.7569], ["La", 0.8615, 0.8028, 0.677], ["O", 0.9161, 0.9779, 0.7187], ["O", 0.3022, 0.2244, 0.8807], ["Al", 0.7854, 0.2083, 0.5566], ["O", 0.2535, 0.8728, 0.6511], ["O", 0.1366, 0.6447, 0.9854], ["O", 0.4398, 0.2836, 0.7559]]}, "structure_after_r2scan": {"lattice_angstrom": [[11.106, 0.0, 0.0], [0.0, 11.106, 0.0], [0.0, 0.0, 32.596]], "sites_fractional": [["Si", 0.9902, 0.9931, 0.4203], ["Ge", 0.2699, 0.2709, 0.4247], ["Si", 0.0338, 0.5272, 0.4255], ["Ge", 0.2353, 0.7473, 0.417], ["Si", 0.5382, 0.025, 0.4348], ["Ge", 0.74, 0.246, 0.4226], ["Si", 0.4903, 0.4731, 0.4286], ["Ge", 0.7793, 0.7718, 0.4249], ["Si", 0.1255, 0.3792, 0.3836], ["Ge", 0.3873, 0.119, 0.3881], ["Si", 0.1201, 0.8816, 0.3778], ["Ge", 0.3885, 0.6227, 0.3862], ["Si", 0.6185, 0.3747, 0.3817], ["Ge", 0.8781, 0.1294, 0.3809], ["Si", 0.6256, 0.8805, 0.388], ["Ge", 0.882, 0.6214, 0.3837], ["Si", 0.0047, 0.2535, 0.3405], ["Ge", 0.2534, 0.006, 0.3406], ["Si", 0.0011, 0.7489, 0.3392], ["Ge", 0.2531, 0.5043, 0.3412], ["Si", 0.5004, 0.2465, 0.3408], ["Ge", 0.7464, 0.0006, 0.3408], ["Si", 0.5063, 0.7525, 0.3429], ["Ge", 0.747, 0.5005, 0.341], ["Si", 0.1223, 0.125, 0.2981], ["Ge", 0.3778, 0.375, 0.2981], ["Si", 0.1223, 0.625, 0.2981], ["Ge", 0.3778, 0.875, 0.2981], ["Si", 0.6223, 0.125, 0.2981], ["Ge", 0.8778, 0.375, 0.2981], ["Si", 0.6223, 0.625, 0.2981], ["Ge", 0.8778, 0.875, 0.2981], ["Si", 0.0027, 0.0, 0.2555], ["Ge", 0.2472, 0.25, 0.2555], ["Si", 0.0027, 0.5, 0.2555], ["Ge", 0.2472, 0.75, 0.2555], ["Si", 0.5027, 0.0, 0.2555], ["Ge", 0.7472, 0.25, 0.2555], ["Si", 0.5027, 0.5, 0.2555], ["Ge", 0.7472, 0.75, 0.2555], ["Si", 0.1223, 0.375, 0.2129], ["Ge", 0.3778, 0.125, 0.2129], ["Si", 0.1223, 0.875, 0.2129], ["Ge", 0.3778, 0.625, 0.2129], ["Si", 0.6223, 0.375, 0.2129], ["Ge", 0.8778, 0.125, 0.2129], ["Si", 0.6223, 0.875, 0.2129], ["Ge", 0.8778, 0.625, 0.2129], ["Si", 0.0027, 0.25, 0.1704], ["Ge", 0.2472, 0.0, 0.1704], ["Si", 0.0027, 0.75, 0.1704], ["Ge", 0.2472, 0.5, 0.1704], ["Si", 0.5027, 0.25, 0.1704], ["Ge", 0.7472, 0.0, 0.1704], ["Si", 0.5027, 0.75, 0.1704], ["Ge", 0.7472, 0.5, 0.1704], ["Si", 0.1223, 0.125, 0.1278], ["Ge", 0.3778, 0.375, 0.1278], ["Si", 0.1223, 0.625, 0.1278], ["Ge", 0.3778, 0.875, 0.1278], ["Si", 0.6223, 0.125, 0.1278], ["Ge", 0.8778, 0.375, 0.1278], ["Si", 0.6223, 0.625, 0.1278], ["Ge", 0.8778, 0.875, 0.1278], ["Si", 0.0048, 0.9969, 0.0864], ["Ge", 0.2488, 0.2486, 0.0843], ["Si", 0.001, 0.5002, 0.0843], ["Ge", 0.2541, 0.7439, 0.0842], ["Si", 0.5056, 0.9953, 0.0848], ["Ge", 0.7432, 0.2542, 0.0871], ["Si", 0.4941, 0.5047, 0.0853], ["Ge", 0.7442, 0.7543, 0.0826], ["Si", 0.1219, 0.373, 0.0421], ["Ge", 0.3789, 0.1166, 0.0423], ["Si", 0.1249, 0.8714, 0.0434], ["Ge", 0.3985, 0.6407, 0.0369], ["Si", 0.6078, 0.3717, 0.0449], ["Ge", 0.8715, 0.1206, 0.0495], ["Si", 0.6074, 0.8679, 0.0373], ["Ge", 0.8759, 0.6241, 0.0401], ["Si", 0.9874, 0.2423, 0.0085], ["Ge", 0.2772, 0.9635, 0.9987], ["Si", 0.0274, 0.7318, 0.0009], ["Ge", 0.2373, 0.5253, 0.0024], ["Si", 0.5155, 0.2271, 0.0012], ["Ge", 0.7275, 0.0241, 0.0039], ["Si", 0.5156, 0.7604, 0.9747], ["Ge", 0.7078, 0.5195, 0.0034], ["La", 0.0404, 0.3248, 0.7771], ["La", 0.0181, 0.2437, 0.5005], ["O", 0.4388, 0.6706, 0.9393], ["O", 0.8115, 0.3609, 0.5462], ["O", 0.3849, 0.3928, 0.6445], ["O", 0.059, 0.153, 0.977], ["La", 0.6029, 0.6888, 0.7327], ["Al", 0.6178, 0.8667, 0.8098], ["O", 0.2402, 0.5987, 0.6468], ["Al", 0.8846, 0.3916, 0.9396], ["Al", 0.8319, 0.7593, 0.8381], ["O", 0.9434, 0.5384, 0.9357], ["La", 0.5606, 0.3652, 0.7003], ["Al", 0.0767, 0.5413, 0.5189], ["O", 0.1266, 0.6362, 0.4337], ["O", 0.4799, 0.5666, 0.6948], ["O", 0.8631, 0.1956, 0.774], ["O", 0.8899, 0.8914, 0.4346], ["O", 0.4107, 0.354, 0.5629], ["La", 0.0604, 0.5204, 0.8811], ["O", 0.514, 0.9017, 0.8489], ["O", 0.6196, 0.36, 0.6295], ["La", 0.8227, 0.146, 0.6799], ["La", 0.9039, 0.9123, 0.5116], ["Al", 0.1647, 0.7383, 0.651], ["O", 0.0254, 0.3356, 0.6295], ["O", 0.2307, 0.9724, 0.8584], ["O", 0.8116, 0.3228, 0.4621], ["Al", 0.3383, 0.5787, 0.9143], ["O", 0.6253, 0.1415, 0.4452], ["La", 0.3653, 0.8697, 0.9035], ["La", 0.3396, 0.9153, 0.7925], ["O", 0.2351, 0.0123, 0.9473], ["La", 0.639, 0.7493, 0.5992], ["La", 0.0768, 0.6917, 0.7648], ["O", 0.9541, 0.609, 0.5441], ["O", 0.5477, 0.8895, 0.7616], ["O", 0.6344, 0.6573, 0.9828], ["O", 0.6417, 0.6006, 0.5486], ["Al", 0.2185, 0.1256, 0.8472], ["O", 0.7355, 0.9758, 0.8142], ["La", 0.8146, 0.4297, 0.6151], ["O", 0.2466, 0.6828, 0.8842], ["O", 0.6202, 0.1772, 0.5578], ["O", 0.8698, 0.6211, 0.8615], ["O", 0.3897, 0.3733, 0.4441], ["Al", 0.0018, 0.1899, 0.6087], ["Al", 0.9517, 0.2446, 0.8724], ["O", 0.9433, 0.3768, 0.8388], ["O", 0.8041, 0.9953, 0.9569], ["La", 0.1872, 0.9768, 0.5849], ["O", 0.8887, 0.328, 0.9877], ["Al", 0.2895, 0.6122, 0.835], ["O", 0.9386, 0.4995, 0.7594], ["La", 0.7973, 0.6922, 0.9329], ["O", 0.9057, 0.0885, 0.8786], ["Al", 0.2304, 0.7757, 0.5118], ["O", 0.3508, 0.0423, 0.7267], ["O", 0.0473, 0.7587, 0.6156], ["La", 0.194, 0.4072, 0.6038], ["O", 0.3513, 0.0503, 0.5439], ["O", 0.8092, 0.6528, 0.7127], ["O", 0.7726, 0.7342, 0.4771], ["O", 0.4718, 0.1498, 0.6246], ["O", 0.8134, 0.3021, 0.9006], ["La", 0.5251, 0.9918, 0.6866], ["O", 0.6346, 0.807, 0.6756], ["O", 0.5835, 0.8471, 0.9385], ["O", 0.6236, 0.1418, 0.981], ["O", 0.4961, 0.9838, 0.4806], ["Al", 0.9291, 0.7082, 0.5847], ["O", 0.973, 0.7936, 0.9594], ["O", 0.4619, 0.6215, 0.6064], ["O", 0.636, 0.1505, 0.7165], ["Al", 0.8198, 0.4977, 0.7239], ["O", 0.0323, 0.0528, 0.4627], ["La", 0.767, 0.487, 0.82], ["O", 0.599, 0.4245, 0.8502], ["O", 0.3111, 0.1417, 0.8036], ["O", 0.1654, 0.2046, 0.7357], ["Al", 0.3952, 0.5569, 0.6495], ["O", 0.8176, 0.8443, 0.8831], ["La", 0.6677, 0.1526, 0.7871], ["La", 0.4413, 0.5733, 0.5375], ["Al", 0.5892, 0.0723, 0.597], ["Al", 0.315, 0.1804, 0.7506], ["O", 0.8429, 0.199, 0.6054], ["Al", 0.4496, 0.9317, 0.5306], ["La", 0.9605, 0.0051, 0.7954], ["O", 0.2302, 0.2304, 0.4754], ["O", 0.2705, 0.818, 0.4626], ["La", 0.4238, 0.3217, 0.8306], ["O", 0.8371, 0.8314, 0.5723], ["O", 0.5542, 0.5167, 0.4707], ["O", 0.8049, 0.3791, 0.6887], ["O", 0.0015, 0.4864, 0.4728], ["O", 0.3734, 0.7955, 0.5365], ["O", 0.3461, 0.7089, 0.7987], ["O", 0.3838, 0.8557, 0.9782], ["La", 0.689, 0.0043, 0.8934], ["O", 0.1109, 0.4044, 0.5415], ["O", 0.0346, 0.0723, 0.643], ["La", 0.7687, 0.5212, 0.4988], ["O", 0.8278, 0.643, 0.6216], ["O", 0.4487, 0.2853, 0.9614], ["O", 0.3629, 0.5002, 0.8669], ["O", 0.2603, 0.479, 0.9474], ["O", 0.8612, 0.1108, 0.5248], ["O", 0.079, 0.7572, 0.6972], ["La", 0.231, 0.2535, 0.9458], ["La", 0.0018, 0.991, 0.9318], ["O", 0.1404, 0.9062, 0.7677], ["O", 0.0742, 0.1793, 0.8345], ["La", 0.4216, 0.2111, 0.5102], ["O", 0.2124, 0.6203, 0.5204], ["O", 0.096, 0.1626, 0.5671], ["O", 0.5832, 0.1794, 0.8568], ["O", 0.1616, 0.5409, 0.8132], ["O", 0.6952, 0.7268, 0.8109], ["O", 0.9452, 0.7968, 0.8044], ["O", 0.6835, 0.0314, 0.6392], ["O", 0.5572, 0.9347, 0.5709], ["O", 0.1108, 0.862, 0.5323], ["O", 0.7301, 0.4675, 0.951], ["La", 0.6141, 0.3266, 0.9117], ["Al", 0.4817, 0.3065, 0.61], ["O", 0.0396, 0.3209, 0.9125], ["La", 0.1402, 0.9949, 0.7004], ["O", 0.6796, 0.4785, 0.7518], ["La", 0.8726, 0.806, 0.6727], ["O", 0.9158, 0.982, 0.7172], ["O", 0.2906, 0.2284, 0.8802], ["Al", 0.775, 0.2082, 0.5547], ["O", 0.246, 0.8774, 0.6488], ["O", 0.1353, 0.6426, 0.9871], ["O", 0.4304, 0.2901, 0.7561]]}, "definitions": "The barrier for holes is the channel's valence edge less the insulator's, and that for electrons is the insulator's conduction edge less the channel's. By our own rule, the glass's valence edge passes over one filled level for every 20 anions, which in oxides usually puts it 0.2 to 0.7 eV under the highest, and with nitrogen can put it further. Its conduction edge passes over up to as many empty levels that are spread over fewer than ten atoms.", "run_times": ["r²SCAN and HSE06 on the channel's crystal in our DFT code (8 atoms): 40 s on 16 vCPUs (AMD EPYC).", "melt, quench and vibrations of the glass with PET-MAD, 6 runs (100 atoms): 806 to 864 s each on 4 vCPUs (Intel Xeon).", "r²SCAN relaxation of the glass in our DFT code, 6 runs (100 atoms): 93 to 363 s each on 16 vCPUs (AMD EPYC, Intel Xeon).", "levels of the glass in our DFT code, once with HSE06 and twice with dielectric-dependent PBE0, 6 runs (100 atoms): 216 to 385 s each on 16 vCPUs (AMD EPYC).", "melt and quench of the insulator on the channel with PET-MAD, 10 runs (224 atoms): 585 to 1,406 s each on 16 vCPUs (AMD EPYC, Intel Xeon).", "r²SCAN relaxation of the stack in our DFT code, 10 runs (224 atoms): 235 to 624 s each on 16 vCPUs (AMD EPYC, Intel Xeon)."]}